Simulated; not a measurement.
{"material": "amorphous SiO₂/largely crystalline HfO₂ with an oxide layer of 75% Sc and 25% Ga", "family": "dipole layers between amorphous silica and largely crystalline hafnia", "design": {"dopant": "Ga", "codopant": "Sc", "share": 75}, "added_cations_1e14_per_cm2": {"Ga": 1.81, "Sc": 5.44}, "method": "Learned potentials made this structure. NEP89 quenched the two films, and PET-MAD relaxed them, and then, with every mass set to 25 u, melted the middle of the stack at 5000 K, held it at 3200 K for 4.5 ps, cooled it to 1400 K in 9 ps and then to 100 K, and relaxed it. r²SCAN at 500 eV (PAW, Γ point, dipole correction) then relaxed it for up to 12 steps, towards 0.12 eV/Å. Atoms tagged 0 stayed where the potentials put them, and those tagged 2 moved as one body. The undoped stacks' and crystalline oxides' values were calculated beforehand in the DFT code, with the same PAW files. A threshold shift is the vacuum step of a blank, which is the same stack with a layer of HfO₂, less this stack's.", "check_against_measurements": "This method missed its check: for six elements, differences between mean shifts were 0.32 V off, where 0.25 was allowed and predicting no change gives 0.44. That supports a large change's direction, and not its size. The other quantities are unchecked. No measured shift was compared for Ga. Measured with Sc alone, in other stacks: −0.05 V for a whole film of its oxide, with fixed charge taken out (Adachi et al., ECS Transactions 11(4), 157, 2007).", "limits": "There is no silicon channel, gate metal or fixed charge, and the layer was put at the interface by hand. The potentials have no explicit long-range electrostatics. PET-MAD's energies favour large dipoles more than r²SCAN's do, so it probably exaggerates differences between layers. The slab's free faces can set its gap. The melt's height is fixed by an assumed volume for each oxide, which the added thickness mostly repeats.", "note": "This is one small glass. Its step scatters from glass to glass by 0.6 to 1.2 V, depending on the layer, so only the mean of many is a prediction. A state's shares are as the DFT code divides it among the atoms, and another division would give other shares.", "zero_of_the_shifts": "The blank only adds HfO₂ to HfO₂, which should shift nothing, yet its vacuum step lies 0.26 ± 0.05 V from that of the stack with no layer, for an unknown cause. So the zero of these shifts is unsure by about that much, and those from the blank were mostly more negative than the measured ones. This layer's mean shift is negative from the blank and positive from the stack with no layer, so the calculation doesn't show which way it moves a threshold.", "threshold_shift_of_all_cells_V": {"mean": -0.206, "standard_error": 0.065, "cells": 125, "mean_from_the_stack_with_no_layer": 0.062}, "r2SCAN": {"vacuum_step_hafnia_less_silica_eV": -2.05, "slab_gap_eV": 3.766, "highest_filled_state_shares": {"Si": 0.01, "O": 0.96, "Hf": 0.02, "Sc": 0.01, "Ga": 0.01}, "lowest_empty_state_shares": {"Si": 0.0, "O": 0.39, "Hf": 0.61, "Sc": 0.0, "Ga": 0.0}, "threshold_shift_V": 0.256, "largest_force_left_eV_per_angstrom": 0.118, "dopants": {"Ga": {"effective_coordination_number": 3.79, "oxygen_bond_angstrom": 1.865, "share_of_its_oxygens_on_Si": 0.29, "share_of_its_oxygens_on_Hf": 0.29}, "Sc": {"effective_coordination_number": 4.95, "oxygen_bond_angstrom": 2.089, "share_of_its_oxygens_on_Si": 0.39, "share_of_its_oxygens_on_Hf": 0.48}}, "Si_O_Si_bridges": 43, "oxygens_on_one_Si": 10, "O_O_bonds": 0}, "structure_from_the_learned_potentials": {"cell_angstrom": [10.5, 10.5, 29.0], "elements": "Si O O Si O O Si O O O O O O O O O O O Si Si O Si O O O O Si Si O O Si O O Si Si O Si O Si Si O O O O Si Si O O O O O O O Si Si O O O Si Si Si O O Si O O O Si O O O Si O O O O Hf O O O O Hf O O O O Hf O O O O O O Hf O Hf O O Hf O O O O Hf Hf Hf Hf Hf O Hf Hf Hf Hf O Hf Hf Hf O Hf O O O O Hf O Hf O O O O O O O O O O Hf O O Hf O Hf O O O Sc Sc O O O O Ga Sc Sc O O O Sc O O Ga O Sc O", "tags": "00100110100011011001000010011011101100100111100001101101110010010111010111121121111211222212122221221222112121112122112211122111221212221122211211111111111111111111", "positions_angstrom": [[9.808, 4.388, 6.261], [6.827, 3.411, 8.055], [2.865, 4.058, 13.811], [0.954, 9.727, 6.709], [6.502, 7.398, 5.713], [5.002, 6.59, 10.041], [2.988, 4.49, 9.382], [2.878, 5.903, 8.617], [8.195, 7.652, 10.085], [0.759, 0.532, 5.723], [5.803, 4.938, 6.265], [9.678, 7.114, 7.717], [7.559, 0.964, 12.229], [4.086, 1.502, 12.081], [9.866, 4.404, 7.876], [3.172, 8.399, 9.507], [10.133, 1.118, 12.021], [4.779, 7.23, 7.55], [6.358, 0.833, 6.697], [8.319, 7.863, 11.712], [8.28, 4.0, 5.867], [10.03, 7.358, 6.153], [0.396, 3.266, 5.768], [7.738, 0.859, 7.595], [5.972, 4.211, 10.727], [0.888, 8.255, 6.027], [6.811, 3.658, 6.459], [0.39, 6.48, 11.562], [2.289, 10.121, 11.368], [4.859, 0.7, 7.413], [0.081, 4.247, 9.316], [3.615, 8.005, 12.078], [9.405, 4.484, 17.013], [3.263, 0.778, 7.847], [5.794, 3.275, 9.301], [3.378, 4.79, 10.945], [3.914, 7.117, 8.893], [10.159, 9.804, 7.731], [8.852, 0.378, 11.422], [6.037, 6.415, 6.908], [4.265, 3.652, 8.874], [0.376, 3.483, 12.778], [6.018, 1.853, 9.983], [1.607, 3.772, 9.05], [4.88, 5.434, 11.173], [0.844, 1.93, 6.574], [7.196, 6.24, 8.067], [6.655, 10.052, 5.716], [10.175, 5.834, 5.587], [1.81, 2.178, 11.104], [0.153, 5.598, 10.207], [2.39, 1.992, 7.137], [1.123, 7.83, 11.071], [2.929, 1.045, 10.999], [7.415, 8.677, 6.11], [9.419, 6.792, 12.158], [9.941, 3.122, 10.312], [3.346, 0.956, 9.443], [9.21, 0.554, 8.242], [8.287, 7.394, 8.485], [0.31, 2.489, 11.551], [6.299, 2.237, 5.852], [8.869, 8.301, 5.466], [2.564, 8.565, 11.039], [10.222, 1.77, 7.773], [0.606, 4.495, 15.073], [7.086, 7.891, 12.789], [9.5, 4.454, 15.383], [7.6, 8.695, 7.752], [8.922, 0.395, 9.817], [2.43, 9.941, 7.377], [1.34, 4.472, 13.624], [2.877, 0.675, 19.453], [3.855, 6.93, 14.76], [4.467, 6.401, 18.357], [6.24, 8.983, 23.523], [5.628, 4.829, 17.496], [3.766, 4.819, 16.466], [2.742, 8.986, 23.525], [1.499, 2.834, 18.238], [0.819, 0.09, 17.625], [3.345, 7.181, 16.639], [9.491, 2.304, 19.089], [4.487, 6.581, 21.521], [2.402, 5.261, 19.93], [4.397, 8.845, 17.629], [4.485, 2.583, 23.097], [9.739, 6.544, 23.482], [0.989, 9.305, 21.712], [2.739, 3.731, 23.534], [6.985, 5.336, 19.0], [6.236, 1.29, 23.468], [3.312, 0.664, 15.359], [2.739, 10.42, 21.991], [0.981, 1.335, 21.512], [6.241, 10.421, 21.995], [4.485, 1.33, 21.511], [2.581, 8.218, 19.712], [9.74, 10.425, 21.998], [9.74, 8.988, 23.53], [9.558, 5.358, 19.781], [4.49, 9.303, 21.706], [7.989, 1.334, 21.516], [4.491, 7.837, 23.101], [0.847, 1.26, 19.248], [8.011, 0.867, 19.441], [0.986, 2.583, 23.102], [2.597, 4.389, 18.142], [6.234, 3.732, 23.524], [1.158, 6.934, 19.446], [8.194, 7.016, 19.348], [8.451, 3.904, 18.587], [7.992, 7.837, 23.102], [8.827, 8.928, 15.3], [6.237, 5.171, 22.001], [2.738, 5.172, 22.007], [4.592, 7.957, 19.545], [10.001, 7.975, 18.952], [0.99, 7.839, 23.107], [9.737, 1.292, 23.472], [4.381, 3.552, 18.692], [4.831, 0.85, 17.561], [6.911, 3.395, 16.957], [9.739, 5.174, 22.008], [7.992, 6.583, 21.52], [2.872, 10.371, 17.105], [9.793, 0.002, 19.965], [6.124, 0.113, 19.923], [7.99, 4.057, 21.715], [7.993, 9.306, 21.709], [6.533, 8.001, 19.75], [2.739, 6.544, 23.478], [8.104, 7.424, 17.365], [2.735, 1.29, 23.463], [0.988, 4.058, 21.72], [6.242, 6.541, 23.472], [7.679, 7.172, 15.478], [2.136, 8.688, 16.382], [4.484, 4.054, 21.71], [7.987, 2.585, 23.102], [9.736, 3.734, 23.534], [4.854, 1.676, 19.34], [8.698, 3.177, 14.767], [0.985, 6.586, 21.524], [5.579, 2.714, 14.056], [6.017, 2.198, 11.88], [4.446, 4.965, 14.45], [1.242, 5.861, 12.774], [8.889, 5.82, 14.782], [1.746, 6.234, 17.61], [6.929, 0.743, 15.392], [7.077, 2.577, 15.296], [4.989, 7.997, 13.407], [7.348, 9.906, 13.926], [6.136, 5.782, 15.794], [8.0, 10.23, 17.779], [6.19, 8.618, 15.275], [9.604, 9.173, 17.161], [6.843, 2.521, 19.316], [5.204, 5.785, 12.697], [4.437, 1.06, 14.012], [8.905, 9.366, 11.999], [6.195, 10.007, 16.817], [5.376, 10.091, 13.379]]}, "structure_after_r2SCAN": {"cell_angstrom": [10.5, 10.5, 29.0], "elements": "Si O O Si O O Si O O O O O O O O O O O Si Si O Si O O O O Si Si O O Si O O Si Si O Si O Si Si O O O O Si Si O O O O O O O Si Si O O O Si Si Si O O Si O O O Si O O O Si O O O O Hf O O O O Hf O O O O Hf O O O O O O Hf O Hf O O Hf O O O O Hf Hf Hf Hf Hf O Hf Hf Hf Hf O Hf Hf Hf O Hf O O O O Hf O Hf O O O O O O O O O O Hf O O Hf O Hf O O O Sc Sc O O O O Ga Sc Sc O O O Sc O O Ga O Sc O", "tags": "00100110100011011001000010011011101100100111100001101101110010010111010111121121111211222212122221221222112121112122112211122111221212221122211211111111111111111111", "positions_angstrom": [[9.808, 4.388, 6.261], [6.827, 3.411, 8.055], [2.832, 3.857, 13.646], [0.954, 9.727, 6.709], [6.502, 7.398, 5.713], [5.006, 6.565, 10.028], [2.979, 4.481, 9.362], [2.878, 5.903, 8.617], [8.214, 7.597, 10.082], [0.759, 0.532, 5.723], [5.803, 4.938, 6.265], [9.678, 7.114, 7.717], [7.543, 0.911, 12.206], [4.083, 1.396, 12.026], [9.866, 4.404, 7.876], [3.17, 8.398, 9.495], [10.123, 1.035, 11.984], [4.779, 7.23, 7.55], [6.358, 0.833, 6.697], [8.331, 7.764, 11.698], [8.28, 4.0, 5.867], [10.03, 7.358, 6.153], [0.396, 3.266, 5.768], [7.738, 0.859, 7.595], [5.974, 4.157, 10.697], [0.888, 8.255, 6.027], [6.811, 3.658, 6.459], [0.409, 6.414, 11.558], [2.241, 10.069, 11.346], [4.859, 0.7, 7.413], [0.077, 4.196, 9.302], [3.536, 7.899, 12.049], [9.389, 4.204, 16.87], [3.263, 0.778, 7.847], [5.784, 3.239, 9.278], [3.372, 4.765, 10.925], [3.914, 7.117, 8.893], [10.159, 9.804, 7.731], [8.824, 0.312, 11.405], [6.037, 6.415, 6.908], [4.265, 3.652, 8.874], [0.274, 3.478, 12.65], [6.001, 1.806, 9.933], [1.609, 3.745, 9.034], [4.885, 5.379, 11.124], [0.844, 1.93, 6.574], [7.196, 6.24, 8.067], [6.655, 10.052, 5.716], [10.175, 5.834, 5.587], [1.794, 2.128, 11.1], [0.132, 5.518, 10.227], [2.39, 1.992, 7.137], [1.089, 7.772, 11.019], [2.894, 0.984, 10.976], [7.415, 8.677, 6.11], [9.454, 6.746, 12.177], [9.924, 3.023, 10.229], [3.338, 0.939, 9.436], [9.21, 0.554, 8.242], [8.287, 7.394, 8.485], [0.273, 2.411, 11.487], [6.299, 2.237, 5.852], [8.869, 8.301, 5.466], [2.525, 8.516, 11.012], [10.222, 1.77, 7.773], [0.61, 4.276, 14.98], [7.09, 7.7, 12.753], [9.495, 4.164, 15.245], [7.6, 8.695, 7.752], [8.897, 0.328, 9.806], [2.43, 9.941, 7.377], [1.328, 4.347, 13.522], [2.794, 0.304, 19.248], [3.806, 6.692, 14.637], [4.431, 6.126, 18.156], [6.168, 8.634, 23.264], [5.563, 4.556, 17.314], [3.731, 4.532, 16.267], [2.67, 8.637, 23.265], [1.488, 2.423, 17.94], [0.711, -0.23, 17.394], [3.246, 6.902, 16.485], [9.43, 1.985, 18.866], [4.415, 6.231, 21.261], [2.316, 4.866, 19.67], [4.298, 8.579, 17.429], [4.413, 2.233, 22.837], [9.666, 6.195, 23.222], [0.917, 8.956, 21.452], [2.667, 3.382, 23.275], [6.922, 5.02, 18.825], [6.164, 0.94, 23.208], [3.212, 0.385, 15.137], [2.667, 10.071, 21.732], [0.909, 0.985, 21.252], [6.169, 10.072, 21.735], [4.413, 0.981, 21.252], [2.498, 7.826, 19.463], [9.668, 10.075, 21.738], [9.668, 8.639, 23.27], [9.516, 5.046, 19.559], [4.418, 8.954, 21.446], [7.917, 0.984, 21.256], [4.418, 7.487, 22.842], [0.764, 0.919, 19.011], [7.942, 0.544, 19.194], [0.914, 2.233, 22.842], [2.52, 4.027, 17.876], [6.162, 3.382, 23.265], [1.062, 6.552, 19.194], [8.127, 6.702, 19.098], [8.379, 3.579, 18.387], [7.92, 7.488, 22.843], [8.778, 8.642, 15.088], [6.165, 4.822, 21.741], [2.665, 4.823, 21.748], [4.524, 7.705, 19.324], [9.944, 7.644, 18.716], [0.917, 7.489, 22.847], [9.665, 0.943, 23.213], [4.317, 3.243, 18.455], [4.724, 0.573, 17.326], [6.9, 3.14, 16.795], [9.667, 4.825, 21.748], [7.92, 6.233, 21.26], [2.762, 10.093, 16.876], [9.707, -0.338, 19.713], [6.038, -0.228, 19.646], [7.918, 3.707, 21.455], [7.921, 8.956, 21.45], [6.475, 7.686, 19.502], [2.667, 6.194, 23.218], [8.056, 7.093, 17.114], [2.663, 0.94, 23.203], [0.916, 3.709, 21.46], [6.17, 6.192, 23.213], [7.627, 6.882, 15.223], [2.032, 8.395, 16.204], [4.412, 3.704, 21.45], [7.915, 2.236, 22.842], [9.664, 3.384, 23.274], [4.769, 1.368, 19.102], [8.74, 2.85, 14.652], [0.913, 6.236, 21.264], [5.556, 2.522, 13.98], [6.004, 2.112, 11.831], [4.432, 4.737, 14.308], [1.273, 5.792, 12.762], [8.837, 5.489, 14.605], [1.668, 5.877, 17.378], [6.879, 0.495, 15.294], [7.087, 2.31, 15.153], [4.938, 7.822, 13.344], [7.328, 9.706, 13.815], [6.094, 5.498, 15.607], [7.951, 9.888, 17.558], [6.126, 8.361, 15.15], [9.564, 8.848, 16.94], [6.758, 2.192, 19.102], [5.229, 5.694, 12.645], [4.408, 0.849, 13.885], [8.824, 9.3, 11.996], [6.114, 9.702, 16.674], [5.368, 9.904, 13.25]]}, "run_times": ["melt and quench of 2 cells with the learned potential PET-MAD, 64 runs (164 atoms): 4,152 to 5,146 s each on 4 vCPUs (AMD EPYC).", "r²SCAN relaxation, 127 runs (164 atoms): 97 to 1,127 s each on 16 vCPUs (AMD EPYC, Intel Xeon).", "HSE06 single point, 4 runs (164 atoms): 407 to 981 s each on 16 vCPUs (AMD EPYC, Intel Xeon)."]}